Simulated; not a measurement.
{"formula": "C14H16NiO2P2Se4", "space_group": "P-1", "property": "orbital make-up of the electronic states", "method": {"name": "r²SCAN+rVV10, with Löwdin's projections of the states", "program": "our DFT code", "known_error": "In our tests on 61 crystals, our DFT code and VASP agreed within 0.05 eV on a centre and 1 point on a share nine times in ten, but another choice of orbitals often changes a share by 10 to 60% of itself, and typically moves a centre by 0.1 eV, or by 0.3 for an early metal's d and 0.7 for a metal's p."}, "notes": ["Our DFT code projects the states on free atoms' orbitals, made orthogonal by Löwdin's method, and our own script averages over energy, so counts and shares are approximate.", "A shell's centre is the mean energy of the middle 80% of its filled states, over all its element's atoms, and its marks are the means around their 10% and 90% points. Its count includes its share of the bonds, so a formally empty shell has one too.", "Energies are from the valence-band top, and states are counted down to −12 eV. A shell may have gaps between its marks, so its centre is a mean and needn't be a level. Weight in a distant band can pull a mark far out, and the centre too.", "The shares of the highest filled and the lowest empty state are means over any states that are degenerate with them. Those within 0.3 eV can differ, since a flatter band nearby can outweigh that state.", "The rest of the states lies in shells that aren't named, such as most elements' outer s, or in no orbital, as between the atoms. Most metals' empty p shells aren't projected on, so their neighbours' counts and shares take in part of that weight.", "These states are calculated without spin–orbit coupling, which would split Se 4p."], "caution": "Some of these results are doubtful; see the notes after them.", "structure": {"cell": {"a": 7.114, "b": 8.032, "c": 8.937, "alpha": 70.41, "beta": 72.2, "gamma": 86.44}, "sites": [["Ni", "1a", 0, 0, 0], ["H", "2i", 0.0166, 0.2507, 0.3249], ["H", "2i", 0.072, 0.4431, 0.1446], ["H", "2i", 0.1591, 0.6766, 0.7885], ["H", "2i", 0.128, -0.0048, 0.6635], ["H", "2i", 0.2969, 0.8944, 0.423], ["H", "2i", 0.3798, 0.5204, 0.3778], ["H", "2i", 0.4561, 0.5795, 0.8623], ["H", "2i", 0.4944, 0.8931, 0.8381], ["C", "2i", 0.0455, 0.6354, 0.7479], ["C", "2i", 0.2199, 0.087, 0.5477], ["C", "2i", 0.2433, 0.263, 0.5354], ["C", "2i", 0.3139, 0.0311, 0.4136], ["C", "2i", 0.3617, 0.3837, 0.388], ["C", "2i", 0.4308, 0.1514, 0.2661], ["C", "2i", 0.4539, 0.3268, 0.2533], ["P", "2i", 0.1222, 0.3244, 0.7158], ["O", "2i", 0.1346, 0.5345, 0.6385], ["Se", "2i", 0.1734, 0.7935, 0.156], ["Se", "2i", 0.2563, 0.2131, 0.9139]], "relaxed_in": "r²SCAN+rVV10", "starting_structure": "a measured one from the Crystallography Open Database"}, "values": {"filled_shells": {"Ni 3d": {"electrons_per_atom": 8.8, "centre_eV": -0.96, "lower_mark_eV": -2.9, "upper_mark_eV": -0.1}, "H 1s": {"electrons_per_atom": 0.7, "centre_eV": -6.55, "lower_mark_eV": -10.5, "upper_mark_eV": -4.0}, "C 2p": {"electrons_per_atom": 2.9, "centre_eV": -5.83, "lower_mark_eV": -10.3, "upper_mark_eV": -2.3}, "P 3p": {"electrons_per_atom": 1.8, "centre_eV": -6.01, "lower_mark_eV": -9.3, "upper_mark_eV": -3.2}, "O 2p": {"electrons_per_atom": 4.3, "centre_eV": -5.81, "lower_mark_eV": -8.9, "upper_mark_eV": -3.0}, "Se 4p": {"electrons_per_atom": 4.4, "centre_eV": -2.7, "lower_mark_eV": -5.7, "upper_mark_eV": -0.8}}, "shares_within_0.3_eV_of_the_valence_band_top_percent": {"Ni 3d": 76, "Se 4p": 19, "C 2p": 2, "the rest": 3}, "shares_within_0.3_eV_of_the_conduction_band_bottom_percent": {"Se 4p": 47, "Ni 3d": 42, "C 2p": 3, "P 3p": 1, "O 2p": 1, "H 1s": 1, "the rest": 6}, "shares_of_the_highest_filled_state_percent": {"Ni 3d": 61, "Se 4p": 35, "C 2p": 2, "the rest": 1}, "shares_of_the_lowest_empty_state_percent": {"Ni 3d": 45, "Se 4p": 44, "C 2p": 3, "P 3p": 1, "O 2p": 1, "H 1s": 1, "the rest": 6}}, "ground_state": {"method": "r²SCAN+rVV10", "program": "our DFT code", "energy_above_hull_meV_per_atom": 158, "magnetic_order": "none"}, "notes_on_the_results": {"notes": ["What a shell has below the lowest energy that is counted, as in the 2s bands of N, O and F, is left out, so its count can be short. That limit may run through a band here, so the marks and centres of H 1s and C 2p may depend on it.", "The remaining notes are on the crystal's structure and ground state.", "In our tests on crystals of molecules, so narrow a gap in r²SCAN+rVV10 was typically 40 to 50% narrower than HSE06's."]}, "run_times": {"this_property": ["Our DFT code, r²SCAN+rVV10 single point with density of states (39 atoms, 48 k-points, 448-point k-mesh for the density of states): 96 s on 16 vCPUs (AMD EPYC)."]}}